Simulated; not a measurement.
{"formula": "AgCu2AsS4", "space_group": "I-42m", "property": "point defect", "of": {"defect": "As on Cu's site"}, "method": {"name": "r²SCAN supercell at one k-point, searched from several starting structures in PBEsol, corrected for its size, and set against HSE06's band edges", "program": "VASP 6.6.1, with our DFT code for the band edges and the permittivity, and pydefect 0.10.1 for the correction", "known_error": "This sort of defect wasn't checked systematically, but donors' levels deeper than 0.1 eV were 0.4 eV from measured ones on average, and anion vacancies' 0.6 eV; formation energies were 0.5 eV off for Schottky and Frenkel pairs, nearly all in halides, and a like calculation of neutral oxygen vacancies was 0.8 eV off."}, "notes": ["Charges from +4 to −2 were calculated, in a supercell of 48 atoms whose images lie 10.1 Å apart. There, at one mean-value k-point, away from Γ, VASP relaxed 23 defect structures with PBEsol, and then, with r²SCAN, the best at each charge that the defect held. A relaxation stops, often at its first step in the second functional, once it is predicted to gain under 4 meV more in the first or 8 meV in the second, and that gain is counted. One that runs out of steps may have up to 50 meV left. The size correction (after Kumagai and Oba) uses a static permittivity of 12.1 to 13.4 by axis, from our DFT code's perturbation theory with r²SCAN. That functional gives this crystal a direct gap of only 0.41 eV, so the permittivity is a rough one, from a coarse k-mesh that avoids the points of high symmetry.", "Only the nearest neighbours are listed, so longer bonds may be left out.", "The remaining notes are on the crystal's structure and ground state.", "r²SCAN puts Cu's and Ag's filled d levels too high, so such a compound's gap is typically 0.6 to 1.1 eV too narrow, and can close."], "caution": "Some of these results are doubtful; see the notes after them.", "values": {"host_band_gap_eV": 1.2, "stable_charges": null, "transition_levels": [{"charges": "+2/0", "above_valence_band_eV": null, "below_conduction_band_eV": null}, {"charges": "0/-2", "above_valence_band_eV": 0.89, "below_conduction_band_eV": 0.31}], "formation_energy_with_fermi_level_at_valence_band_top_eV": {"+2": 1.5, "0": 2.01, "-1": 2.97, "-2": 3.78}, "formation_energy_with_fermi_level_in_mid_gap_eV": 2.01, "growth_for_these_energies": {"favours_the_defect": "most", "chemical_potentials_from_elements_at_0_K_eV": {"As": -0.51, "Cu": -0.66}, "in_equilibrium_with": ["the phases into which the crystal would decompose, in its place", "solid AgS₂ (structure by analogy)", "solid Ag₇AsS₆ from the Materials Project", "solid Ag₃AsS₄ from the Materials Project", "solid Cu₉As₄S₁₂ (structure by analogy)"]}}, "structure": {"cell": {"a": 5.53, "c": 10.172}, "sites": [["Ag", "2a", 0, 0, 0], ["Cu", "4d", 0, 0.5, 0.25], ["As", "2b", 0, 0, 0.5], ["S", "8i", 0.2265, 0.2265, 0.3661]], "relaxed_in": "r²SCAN", "starting_structure": "a calculated one from the Alexandria database"}, "ground_state": {"method": "r²SCAN", "program": "our DFT code", "energy_above_hull_meV_per_atom": 21, "magnetic_order": "none"}, "notes_on_the_results": {"notes": ["Aligned by the mean electrostatic potential, HSE06's valence-band top lies 0.59 eV below r²SCAN's, and its conduction-band bottom 0.19 eV above r²SCAN's, whose gap is 0.42 eV with the supercell's settings. Unless it is said below, a deep level stays put while those edges move, so its depth changes by that edge's shift.", "The level (0/−2) takes more than one electron at once, but there the charge −1 lies 0.08 eV higher, so near that a negative U isn't shown.", "At a charge of +2, it has 4 S at 2.40 to 2.72 Å, where Cu had 4 S at 2.29 Å. At a charge of 0, it has 2 S at 2.13 to 2.42 Å, where Cu had 4 S at 2.29 Å (of which 2 S are now 2.64 Å away), and lies 0.7 Å off the site, and 2 S atoms have moved 0.7 to 0.8 Å off their sites. At a charge of −2, it has 2 S at 2.17 to 2.23 Å and 1 As at 2.52 Å, where Cu had 4 S at 2.29 Å (of which 2 S are now 3.06 to 3.18 Å away), and lies 1.4 Å off the site, and 2 S atoms have moved 0.9 to 1.1 Å off their sites.", "These energies put the crystal 21 meV per atom above its competing phases of other formulas, which is within the functional's error, so it is taken as level with them, which narrows the chemical potentials' range or fixes them.", "The following capture's numbers are only for information, and aren't settled, since the energy of one of its two charges isn't. At a charge of +1 the defect can capture a hole from the valence-band top, which frees 0.71 eV. The energy that the atoms then give to phonons is uncertain, since before they move the captured carrier may lie partly in a band, so it isn't given, and nor is what follows from it. Any error in HSE06's gap passes into these energies. This capture is at the level (+2/+1), 0.71 eV above the valence-band top and 0.48 eV below the conduction-band bottom. That isn't among the levels above, since the state at a charge of +1 seems to miss being stable by 0.46 eV (which isn't settled) where it comes nearest. In that state, with one unpaired electron and 58% of the atoms' spin on two Cu, four S and one As, it has 4 S at 2.18 to 2.58 Å, where Cu had 4 S at 2.29 Å, and lies 0.6 Å off the site.", "Not every starting structure settled in the search for a distortion that traps an electron at a charge of +2, so a lower state at a charge of +1 may have been missed.", "This method gives each carrier all of its band edge's move from r²SCAN to HSE06, or none of it, though a carrier may really take a part. Carriers in a wide orbital are given all of it, which raises the calculated state by 0.6 eV at a charge of +1, and may be too much. So the energy at a charge of +1 turns on that, and isn't settled. That leaves the list of stable charges and the level (+2/0) unsettled.", "These numbers aren't settled, and are only for information. The charges that came out stable are +2, 0 and −2. With the Fermi level at the valence-band top, the formation energy came out at 2.21 eV at a charge of +1. Counted from the valence-band top, the runs put the level (+2/0) at 0.26 eV."]}, "run_times": {"this_property": ["Our DFT code, r²SCAN single point (8 atoms, 75 k-points): 4 s on 4 vCPUs (AMD EPYC 9R45).", "Our DFT code, HSE06 single point with band energies (8 atoms, 5×5×5 k-mesh, bands at 1 k-point): 59 s on 16 vCPUs (AMD EPYC).", "Our DFT code, r²SCAN single point with band energies (8 atoms, 147 k-points, bands at 4 k-points): 10 s on 4 vCPUs (AMD EPYC).", "Our DFT code, r²SCAN DFPT permittivity and Born charges with their ground state (8 atoms, 75 k-points): 13 min on 4 vCPUs (Intel Xeon Platinum 8488C).", "Our DFT code, r²SCAN DFPT Γ-point phonons with their ground state (8 atoms, 75 k-points): 22 min on 4 vCPUs (Intel Xeon 6975P-C).", "pydefect, finite-size charge corrections, 25 runs: 1 to 2 s each on 4 vCPUs, summing to 46 s.", "Its runs, timed or not, include those on the perfect crystal, and any on an element, but not those behind its hull of competing phases."]}}